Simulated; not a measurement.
{"formula": "K2UZrS4", "space_group": "P2/m", "property": "magnetic ground state among collinear orders", "method": {"name": "r²SCAN", "program": "dft", "known_error": "On compounds of Ce, Yb and the actinides in our tests, it told rightly whether a magnet has a net moment or is an antiferromagnet in 29 of 41, and gave moments to 30 of 43 that have no magnetic order. Its competing phases and elements may have used any of our builds. Put on one zero, their energies agreed within 0.13 meV per atom in nine of ten, but about one magnetic run in fifty ended in another state."}, "notes": ["The moments are spins alone, and a site's is that within a sphere whose radius is about 0.4 of its atom's shortest bond.", "The values with spin–orbit coupling rest on a further run, with no atom moved and the spins started along c. All the others leave it out. A small change in an actinide's spin doesn't show that the coupling matters little.", "A partly filled 5f shell has several states in r²SCAN, and a calculation can end in one that is up to 0.1 eV per atom above the lowest, with another gap and another ranking of the magnetic orders. In our tests, r²SCAN's volumes for metals with moments on uranium ran from 4% too small to 7% too large.", "The moments on uranium are the spins alone, without the orbital moment, which opposes the spin and is usually as large or larger. The real moments on uranium, and their order, may be quite different, and in many such metals they vanish.", "The fillings of the 5f orbitals in these states weren't compared, so some of the difference between them may not be a coupling of the spins.", "DFT can miss strong correlation in the 5f bands of uranium, so the real states at the Fermi level may be quite different.", "r²SCAN can give a metal moments that are too large, or that the real one lacks, and can choose the wrong order."], "caution": "Some of these results are doubtful; see the notes after them.", "values": {"magnetic_order": "antiferromagnetic", "kind_of_order_is_decided_in_this_method": true, "net_moment_μB_per_formula_unit": 0.0, "site_moments_μB": {"U": [2.36, -2.36]}, "with_spin_orbit": {"sizes_of_spin_moments_μB": {"U": 2.19}}, "without_it_on_the_same_k_points": {"sizes_of_spin_moments_μB": {"U": 2.36}}, "list_of_orders": [{"order": "the ground state's order (spins opposed in none of the U–U pairs at 3.92 Å, all at 6.80 Å and none at 7.75 Å)", "energy_meV_per_magnetic_atom": -18.2}, {"order": "spins opposed in none of the U–U pairs at 3.92 Å, all at 6.80 Å and all at 7.75 Å", "energy_meV_per_magnetic_atom": -15.4}, {"order": "spins opposed in none of the U–U pairs at 3.92 Å, none at 6.80 Å and all at 7.75 Å", "energy_meV_per_magnetic_atom": -1.2}, {"order": "parallel spins", "energy_meV_per_magnetic_atom": 0}, {"order": "spins opposed in all of the U–U pairs at 3.92 Å, all at 6.80 Å and none at 7.75 Å", "energy_meV_per_magnetic_atom": 12.0}]}, "structure": {"cell": {"a": 6.775, "b": 3.901, "c": 7.761, "beta": 106.75}, "sites": [["K", "1a", 0, 0, 0], ["K", "1e", 0.5, 0.5, 0], ["U", "1f", 0, 0.5, 0.5], ["Zr", "1g", 0.5, 0, 0.5], ["S", "2m", 0.2518, 0, 0.709], ["S", "2n", 0.2804, 0.5, 0.2989]], "relaxed_in": "r²SCAN", "starting_structure": "a calculated one from the Alexandria database"}, "ground_state": {"method": "r²SCAN", "program": "dft", "energy_above_hull_meV_per_atom": 29}, "notes_on_the_results": {"notes": ["By their coarse meshes of k-points, the list's energies can be several meV off.", "Spins are parallel out to 3.90 Å, and opposed in all of the U–U pairs at 6.77 Å and in none at 7.76 Å. The spins form alternating (100) layers, 6.5 Å apart.", "This is the lowest state found from nine collinear starts. The list's distances and energies, per U, are from rougher runs with fewer k-points, on the structure relaxed from parallel spins. With the two compared states relaxed and with the full k-points, this state lies 21 meV per U below parallel spins. The list leaves out further states, from +16.3 up."]}}